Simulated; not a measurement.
{"formula": "CaHCl", "space_group": "P4/nmm", "property": "orbital make-up of the electronic states", "method": {"name": "r²SCAN, with Löwdin's projections of the states", "program": "our DFT code", "known_error": "In our tests on 61 crystals, our DFT code and VASP agreed within 0.05 eV on a centre and 1 point on a share nine times in ten, but another choice of orbitals often changes a share by 10 to 60% of itself, and typically moves a centre by 0.1 eV, or by 0.3 for an early metal's d and 0.7 for a metal's p."}, "notes": ["Our DFT code projects the states on free atoms' orbitals, made orthogonal by Löwdin's method, and our own script averages over energy, so counts and shares are approximate.", "A shell's centre is the mean energy of the middle 80% of its filled states, over all its element's atoms, and its marks are the means around their 10% and 90% points. Its count includes its share of the bonds, so a formally empty shell has one too.", "Energies are from the valence-band top, and states are counted down to −12 eV, or −17 for Cl 3p. A shell may have gaps between its marks, so its centre is a mean and needn't be a level. Weight in a distant band can pull a mark far out, and the centre too.", "The shares of the highest filled and the lowest empty state are means over any states that are degenerate with them. Those within 0.3 eV can differ, since a flatter band nearby can outweigh that state.", "The rest of the states lies in shells that aren't named, such as most elements' outer s, or in no orbital, as between the atoms. Most metals' empty p shells aren't projected on, so their neighbours' counts and shares take in part of that weight.", "The empty d shell of Ca is projected on for the shares, and not for the counts.", "The d shell of Ca is wide enough to take in part of the neighbours' states, so its weight in the filled states can be too high.", "The remaining notes are on the crystal's structure and ground state.", "The gap in r²SCAN is typically 20 to 30% too narrow, by our tests."], "structure": {"origin_choice": 2, "cell": {"a": 3.806, "c": 6.914}, "sites": [["Ca", "2c", 0.25, 0.25, 0.1914], ["H", "2a", 0.75, 0.25, 0], ["Cl", "2c", 0.25, 0.25, 0.6532]], "relaxed_in": "r²SCAN", "starting_structure": "a calculated one from the Materials Project"}, "values": {"filled_shells": {"H 1s": {"electrons_per_atom": 1.7, "centre_eV": -0.97, "lower_mark_eV": -3.2, "upper_mark_eV": -0.2}, "Cl 3p": {"electrons_per_atom": 5.8, "centre_eV": -2.66, "lower_mark_eV": -3.8, "upper_mark_eV": -1.4}}, "shares_within_0.3_eV_of_the_valence_band_top_percent": {"H 1s": 59, "Ca 3d": 34, "Cl 3p": 6, "the rest": 1}, "shares_within_0.3_eV_of_the_conduction_band_bottom_percent": {"Ca 3d": 91, "Cl 3p": 1, "the rest": 8}, "shares_of_the_highest_filled_state_percent": {"H 1s": 59, "Ca 3d": 41}, "shares_of_the_lowest_empty_state_percent": {"Ca 3d": 91, "the rest": 9}}, "ground_state": {"method": "r²SCAN", "program": "our DFT code", "energy_above_hull_meV_per_atom": 0, "magnetic_order": "none"}, "run_times": {"this_property": ["Our DFT code, r²SCAN single point with density of states, 2 runs (6 atoms, 196 k-points, 1,800-point k-mesh for the density of states): 9 to 11 s each on 4 vCPUs (AMD EPYC).", "Of these, the runs added for the analysis of the shells (methods run: r²SCAN) used 36 vCPU-seconds.", "Of these, the runs added for the analysis of the band edges (methods run: r²SCAN) used 44 vCPU-seconds.", "A calculation may also rest on runs that weren't added for it."]}}